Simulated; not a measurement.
{"formula": "Ba2SrWO6", "space_group": "R-3", "property": "point defect", "of": {"defect": "Ba on Sr's site"}, "method": {"name": "r²SCAN supercell at one k-point, searched from several starting structures in PBEsol, corrected for its size, and set against HSE06's band edges", "program": "VASP 6.6.1, with our DFT code for the band edges and the permittivity, and pydefect 0.10.1 for the correction"}, "notes": ["Charges from +2 to −2 were calculated, in a supercell of 60 atoms whose images lie 10.4 Å apart. There, at one mean-value k-point, away from Γ, VASP relaxed 14 defect structures with PBEsol, and then, with r²SCAN, the best at each charge that the defect held. A relaxation stops, often at its first step in the second functional, once it is predicted to gain under 4 meV more in the first or 8 meV in the second, and that gain is counted. One that runs out of steps may have up to 50 meV left. The size correction (after Kumagai and Oba) uses a static permittivity of 21 to 43 by axis.", "The band edges are HSE06's, by our DFT code, 4.4 eV apart. Aligned by the mean electrostatic potential, HSE06's valence-band top lies 0.72 eV below r²SCAN's, and its conduction-band bottom 0.36 eV above r²SCAN's, whose gap is 3.36 eV with the supercell's settings. These values leave out spin–orbit coupling, which narrows the ground state's gap by 0.02 eV. Unless it is said below, a deep level stays put while those edges move, so its depth changes by that edge's shift.", "An electron that might trap itself beside it wasn't sought. Only the nearest neighbours are listed, so longer bonds may be left out.", "The remaining notes are on the crystal's structure and ground state.", "In a wide-gap oxide of Ti, V, Nb, Ta, Mo or W, the gap in r²SCAN is typically 0 to 15% below the measured edge of absorption, by our tests."], "caution": "Some of these results are doubtful; see the notes after them.", "structure": {"cell": {"a": 6.125, "c": 14.634}, "sites": [["Ba", "6c", 0, 0, 0.2525], ["Sr", "3a", 0, 0, 0], ["W", "3b", 0, 0, 0.5], ["O", "18f", 0.0444, 0.4612, 0.2426]], "relaxed_in": "r²SCAN", "starting_structure": "a calculated one from the Materials Project"}, "values": {"stable_charges": null, "transition_levels": null}, "ground_state": {"method": "r²SCAN", "program": "our DFT code", "energy_above_hull_meV_per_atom": 0, "magnetic_order": "none"}, "notes_on_the_results": {"notes": ["The defect's levels aren't settled, since at a charge of +2 the whole cell rearranged. Started from the same rearrangement, the perfect supercell gains nothing that matters in PBEsol, so the rearrangement is the defect's own, and reaches too far for this cell.", "The study goes on without counting those runs of the defect, so none of the numbers below is settled. That leaves no calculated state at a charge of +2, though one there may be stable. It may lie far lower, so any formation energy below may be far too high, and any charge beyond those that were calculated is a guess. As the Fermi level rises through the gap, the defect's charge goes from +1 to 0. (+1/0) lies 1.14 eV above the valence-band top and 3.29 eV below the conduction-band bottom: its hole traps itself on a pair of O that were 2.68 Å apart. That comes from the closed shell's own orbital, counted from the band edge, which avoids the self-interaction that spreads such a carrier. This level moves with that edge, so HSE06's shift is no part of its depth. This study doesn't try the perfect crystal, which may trap a hole as deeply by itself.", "At a charge of 0, it has 6 O at 2.53 Å, where Sr had 6 O at 2.43 Å. At a charge of +1 the defect has the trapped hole. It is shared by two O, which close from 2.68 to 2.25 Å and hold 54% and 33% of its orbital.", "Formation energy, not settled: 0.89 eV with the Fermi level in mid-gap (−0.26 eV at the valence-band top and 0.89 eV at the conduction-band bottom), under the conditions of growth that favour the defect most, with chemical potentials, counted from the elements at 0 K, of −1.24 eV for Ba and −1.78 eV for Sr, in equilibrium with solid Ba₃WO₆ (structure by analogy). Under the conditions that favour it least, it costs 0.55 eV more. Where the energy is below zero, the defect would form until it had moved the Fermi level.", "At a charge of +1 the defect can capture an electron from the conduction-band bottom, which frees 3.29 eV. Its luminescence isn't settled, since its levels aren't, so these numbers are only for information. The atoms then move, by 8.5 amu^½ Å in mass-weighted distance, and give 1.44 eV to phonons, so the emission peaks at 1.86 eV. Of that relaxation, 0.39 eV is the correction for the cell's size, mostly for the ions' polarisation beyond it. The motion and its forces are only those within the cell. By the forces that set off that motion, the phonons' mean energy is 53 meV, and so the Huang–Rhys factor is 27. That makes the band 0.65 eV wide at half its height in the cold, and 0.74 eV at 300 K. The two states' parabolas cross 0.60 eV up, which is the classical barrier to capture without light. Any error in HSE06's gap passes into these energies.", "At a charge of +2 at least one starting structure didn't settle, or rearranged the whole cell, and is left out.", "These further numbers aren't settled. A state at a charge of +2 isn't counted, since the whole cell rearranged. If it is counted, then by r²SCAN's own states, at +2 and 0, without the trapped one, (+2/0) lies 1.22 eV above the valence-band top.", "Another form of this crystal is 1 meV per atom lower, so this one may be unstable to a distortion that this supercell can't hold."], "on_the_method": {"known_error": "This sort of defect wasn't checked systematically, but donors' levels deeper than 0.1 eV were 0.4 eV from measured ones on average, and anion vacancies' 0.6 eV; formation energies were 0.5 eV off for Schottky and Frenkel pairs, nearly all in halides, and a like calculation of neutral oxygen vacancies was 0.8 eV off."}}, "run_times": {"this_property": ["Our DFT code, r²SCAN single point (10 atoms, 4×4×4 k-mesh): 7 s on 4 vCPUs (AMD EPYC).", "Our DFT code, HSE06 single point with band energies (10 atoms, 3×3×3 k-mesh, bands at 2 k-points): 21 s on 16 vCPUs (AMD EPYC).", "Our DFT code, r²SCAN single point with band energies (10 atoms, 5×5×5 k-mesh, bands at 4 k-points): 6 s on 4 vCPUs (AMD EPYC).", "Our DFT code, r²SCAN DFPT Γ-point phonons, permittivity and Born charges with their ground state (10 atoms, 4×4×4 k-mesh, further k-points of its own for the field's response): 17 s on 16 vCPUs (AMD EPYC).", "pydefect, finite-size charge corrections, 14 runs: 2 to 3 s each on 4 vCPUs, summing to 31 s.", "Its runs, timed or not, include those on the perfect crystal, and any on an element, but not those behind its hull of competing phases."]}}